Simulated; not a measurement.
{"material": "amorphous SiO₂/largely crystalline HfO₂ with an oxide layer of 75% Gd and 25% Ca", "family": "dipole layers between amorphous silica and largely crystalline hafnia", "design": {"dopant": "Gd", "codopant": "Ca", "share": 25}, "added_cations_1e14_per_cm2": {"Ca": 1.81, "Gd": 5.44}, "method": "Learned potentials made this structure. NEP89 quenched the two films, and PET-MAD relaxed them, and then, with every mass set to 25 u, melted the middle of the stack at 5000 K, held it at 3200 K for 4.5 ps, cooled it to 1400 K in 9 ps and then to 100 K, and relaxed it. r²SCAN in VASP at 420 eV (PAW, Γ point, dipole correction) then relaxed it for up to 12 steps, towards 0.12 eV/Å. Atoms tagged 0 stayed where the potentials put them, and those tagged 2 moved as one body. A threshold shift is the vacuum step of a blank, which is the same stack with a layer of HfO₂, less this stack's. The learned potential is poor for open 4f shells, so it melted Y in place of Gd, and only the DFT relaxation tells the two apart. There Gd is trivalent, with its 4f electrons held in the core, so their levels are left out of the gap. Our DFT code has no PAW file of Eu, Gd or Yb with 4f in the core, so VASP calculated these cells. The undoped ones are our DFT code's.", "check_against_measurements": "This method missed its check: for six elements, differences between mean shifts were 0.32 V off, where 0.25 was allowed and predicting no change gives 0.44. That supports a large change's direction, and not its size. The other quantities are unchecked. No measured shift was compared for Ca. Measured with Gd alone, in other stacks: about −0.35 V from a cap of unknown dose, though +0.11 V without the gate's silicon overlayer (Caraveo-Frescas et al., Applied Physics Letters, 2012).", "limits": "There is no silicon channel, gate metal or fixed charge, and the layer was put at the interface by hand. The potentials have no explicit long-range electrostatics. PET-MAD's energies favour large dipoles more than r²SCAN's do, so it probably exaggerates differences between layers. The slab's free faces can set its gap. The melt's height is fixed by an assumed volume for each oxide, which the added thickness mostly repeats.", "note": "This is one small glass. Its step scatters from glass to glass by 0.6 to 1.2 V, depending on the layer, so only the mean of many is a prediction. A state's shares are of its weight inside VASP's PAW spheres, and another division would give other shares.", "zero_of_the_shifts": "The blank only adds HfO₂ to HfO₂, which should shift nothing, yet its vacuum step lies 0.26 ± 0.05 V from that of the stack with no layer, for an unknown cause. So the zero of these shifts is unsure by about that much, and those from the blank were mostly more negative than the measured ones.", "threshold_shift_of_all_cells_V": {"mean": -0.67, "standard_error": 0.079, "cells": 127, "mean_from_the_stack_with_no_layer": -0.409}, "r2SCAN": {"vacuum_step_hafnia_less_silica_eV": -1.458, "slab_gap_eV": 3.905, "highest_filled_state_shares": {"Si": 0.0, "O": 0.92, "Hf": 0.07, "Gd": 0.01, "Ca": 0.0}, "lowest_empty_state_shares": {"Si": 0.0, "O": 0.2, "Hf": 0.77, "Gd": 0.02, "Ca": 0.0}, "threshold_shift_V": 0.837, "largest_force_left_eV_per_angstrom": 0.163, "dopants": {"Ca": {"effective_coordination_number": 5.55, "oxygen_bond_angstrom": 2.37, "share_of_its_oxygens_on_Si": 0.2, "share_of_its_oxygens_on_Hf": 0.7}, "Gd": {"effective_coordination_number": 5.36, "oxygen_bond_angstrom": 2.296, "share_of_its_oxygens_on_Si": 0.57, "share_of_its_oxygens_on_Hf": 0.43}}, "Si_O_Si_bridges": 42, "oxygens_on_one_Si": 13, "O_O_bonds": 0}, "structure_from_the_learned_potentials": {"cell_angstrom": [10.5, 10.5, 29.0], "elements": "Si O O Si Si O O O O Si O O O Si O Si O Si O O O O Si O Si Si Si Si O O Si O O O Si Si Si Si O O O O Si O O O Si O O O O O O O O Si O O O O O O O O O Si O Si O Si O Si O O O Hf O O Hf O Hf Hf Hf O O Hf Hf O Hf O O O Hf O Hf O O O O O Hf Hf O O Hf O Hf O O O O O O Hf Hf O O Hf O O O O O Hf O Hf O O O Hf O Hf O O O Hf Hf O O Hf O O O O O O O O Gd Gd Gd O Ca Ca O O O Gd O Gd O O Gd", "tags": "0111101011101010110111000111001100110100100001010011111111011110001000012122112121212112222112111121222122111121111221221211222222122112121121211111111111111111111", "positions_angstrom": [[6.169, 8.598, 8.413], [0.769, 9.805, 11.494], [9.68, 3.171, 9.564], [10.128, 9.736, 10.345], [7.531, 5.167, 11.938], [3.147, 6.063, 6.654], [1.208, 7.292, 11.131], [7.966, 6.501, 5.911], [5.408, 8.149, 9.763], [7.906, 6.81, 14.643], [10.189, 1.09, 14.403], [3.481, 0.656, 8.074], [6.664, 3.864, 15.462], [1.668, 5.991, 7.344], [8.219, 8.437, 14.471], [1.436, 3.488, 6.045], [2.118, 8.231, 13.3], [2.634, 1.727, 13.344], [7.749, 8.847, 8.605], [2.575, 8.346, 15.75], [4.993, 1.369, 10.07], [9.064, 8.495, 10.71], [9.06, 3.06, 6.391], [9.16, 4.525, 7.035], [2.323, 1.757, 8.262], [10.006, 4.019, 10.896], [7.832, 2.744, 15.295], [1.85, 6.052, 10.342], [2.502, 4.258, 5.032], [5.231, 5.897, 5.254], [9.089, 8.12, 9.064], [9.978, 2.939, 12.132], [0.892, 1.212, 8.783], [1.892, 6.64, 8.824], [4.804, 8.604, 11.195], [10.35, 2.542, 13.666], [6.396, 6.218, 6.398], [1.903, 8.61, 11.76], [6.425, 4.864, 7.335], [9.197, 1.808, 7.424], [8.9, 5.198, 11.059], [5.918, 7.503, 7.254], [6.14, 3.351, 6.758], [2.119, 2.193, 6.709], [5.834, 2.175, 7.828], [2.93, 2.819, 9.37], [3.899, 4.96, 5.682], [4.729, 7.32, 12.228], [10.445, 3.09, 5.45], [4.702, 3.563, 6.009], [3.368, 5.76, 10.785], [2.328, 0.26, 13.858], [0.94, 4.744, 10.658], [3.034, 1.682, 11.786], [3.254, 9.067, 10.989], [3.899, 2.453, 10.646], [4.591, 3.675, 11.446], [9.329, 0.634, 10.039], [7.493, 2.953, 5.876], [7.163, 1.569, 14.365], [6.178, 5.606, 11.15], [10.43, 9.062, 8.863], [9.55, 9.909, 16.434], [9.209, 6.753, 8.242], [0.376, 6.528, 6.424], [5.028, 0.92, 8.492], [7.673, 6.237, 13.168], [9.854, 1.72, 8.907], [5.696, 10.062, 7.992], [9.309, 6.097, 6.794], [1.32, 4.409, 7.405], [4.644, 5.577, 11.782], [7.505, 10.195, 22.15], [9.074, 6.08, 15.469], [2.251, 2.459, 23.916], [5.755, 3.83, 22.44], [8.341, 2.245, 16.763], [4.458, 5.229, 13.426], [4.007, 6.414, 23.543], [5.561, 9.403, 14.916], [2.255, 3.829, 22.443], [10.499, 1.382, 16.671], [9.254, 9.081, 22.443], [8.206, 7.718, 17.97], [5.758, 5.269, 23.967], [7.286, 0.196, 19.983], [0.692, 5.55, 19.962], [7.503, 7.669, 21.959], [0.507, 6.416, 23.543], [0.502, 7.668, 21.959], [9.255, 7.71, 23.916], [5.861, 9.102, 20.324], [2.263, 6.951, 17.224], [5.756, 0.019, 23.966], [0.507, 2.14, 19.909], [3.85, 2.218, 14.347], [1.437, 5.767, 15.615], [9.568, 3.804, 20.312], [2.252, 7.709, 23.918], [0.528, 5.62, 17.979], [2.254, 9.08, 22.444], [7.506, 6.415, 23.542], [4.0, 7.668, 21.96], [7.578, 10.26, 18.14], [0.505, 1.166, 23.541], [0.505, 10.193, 22.153], [9.663, 9.177, 18.327], [6.308, 2.006, 19.445], [3.675, 8.435, 18.041], [2.531, 6.442, 19.408], [0.501, 2.417, 21.957], [10.229, 2.86, 18.163], [0.957, 8.408, 18.008], [8.258, 2.996, 18.864], [7.674, 7.126, 19.814], [9.255, 0.019, 23.966], [3.998, 2.417, 21.957], [4.299, 2.141, 18.949], [0.506, 4.945, 22.153], [2.256, 0.018, 23.967], [1.793, 3.842, 20.284], [5.752, 2.46, 23.912], [2.566, 9.15, 20.298], [4.09, 7.689, 19.818], [2.258, 5.267, 23.968], [4.005, 1.166, 23.541], [9.252, 2.46, 23.912], [4.005, 4.944, 22.153], [5.752, 7.71, 23.915], [9.255, 3.831, 22.441], [6.532, 6.843, 15.587], [7.506, 1.167, 23.539], [4.004, 10.193, 22.153], [0.327, 0.379, 18.659], [4.185, 0.545, 17.871], [5.754, 9.081, 22.442], [2.356, 10.07, 18.503], [7.5, 2.42, 21.956], [5.716, 6.548, 19.272], [10.403, 4.812, 16.276], [9.256, 5.269, 23.966], [1.709, 0.33, 16.518], [7.506, 4.946, 22.151], [8.786, 9.062, 20.229], [4.354, 3.525, 17.62], [7.358, 3.687, 12.49], [1.469, 2.862, 13.583], [3.937, 6.055, 16.378], [5.606, 3.266, 13.492], [7.051, 10.026, 13.415], [5.855, 5.25, 17.202], [7.572, 4.758, 18.475], [3.84, 0.209, 15.639], [2.956, 4.017, 15.586], [5.714, 9.721, 11.897], [9.264, 3.425, 14.633], [0.961, 3.084, 16.07], [4.163, 7.398, 14.49], [8.938, 1.345, 20.03], [0.923, 9.43, 14.789], [2.442, 1.434, 19.517], [9.395, 6.374, 20.181], [7.155, 8.968, 16.458]]}, "structure_after_r2SCAN": {"cell_angstrom": [10.5, 10.5, 29.0], "elements": "Si O O Si Si O O O O Si O O O Si O Si O Si O O O O Si O Si Si Si Si O O Si O O O Si Si Si Si O O O O Si O O O Si O O O O O O O O Si O O O O O O O O O Si O Si O Si O Si O O O Hf O O Hf O Hf Hf Hf O O Hf Hf O Hf O O O Hf O Hf O O O O O Hf Hf O O Hf O Hf O O O O O O Hf Hf O O Hf O O O O O Hf O Hf O O O Hf O Hf O O O Hf Hf O O Hf O O O O O O O O Gd Gd Gd O Ca Ca O O O Gd O Gd O O Gd", "tags": "0111101011101010110111000111001100110100100001010011111111011110001000012122112121212112222112111121222122111121111221221211222222122112121121211111111111111111111", "positions_angstrom": [[6.169, 8.598, 8.413], [0.797, 9.832, 11.468], [9.714, 3.177, 9.558], [10.149, 9.742, 10.331], [7.607, 5.194, 11.905], [3.147, 6.063, 6.654], [1.24, 7.32, 11.128], [7.966, 6.501, 5.911], [5.41, 8.144, 9.752], [8.032, 6.852, 14.616], [10.253, 1.167, 14.427], [3.481, 0.656, 8.074], [6.738, 3.955, 15.451], [1.668, 5.991, 7.344], [8.378, 8.475, 14.399], [1.436, 3.488, 6.045], [2.172, 8.266, 13.288], [2.692, 1.787, 13.371], [7.749, 8.847, 8.605], [2.712, 8.44, 15.742], [5.01, 1.389, 10.061], [9.085, 8.502, 10.705], [9.06, 3.06, 6.391], [9.16, 4.525, 7.035], [2.323, 1.757, 8.262], [10.054, 4.039, 10.878], [7.915, 2.838, 15.316], [1.884, 6.074, 10.349], [2.502, 4.258, 5.032], [5.231, 5.897, 5.254], [9.095, 8.126, 9.058], [10.024, 2.979, 12.129], [0.892, 1.212, 8.783], [1.892, 6.64, 8.824], [4.843, 8.637, 11.184], [10.412, 2.61, 13.666], [6.396, 6.218, 6.398], [1.938, 8.641, 11.754], [6.425, 4.864, 7.335], [9.197, 1.808, 7.424], [8.963, 5.237, 11.01], [5.918, 7.503, 7.254], [6.14, 3.351, 6.758], [2.119, 2.193, 6.709], [5.834, 2.175, 7.828], [2.934, 2.823, 9.366], [3.899, 4.96, 5.682], [4.792, 7.352, 12.207], [10.445, 3.09, 5.45], [4.702, 3.563, 6.009], [3.403, 5.814, 10.791], [2.362, 0.316, 13.854], [0.992, 4.755, 10.655], [3.139, 1.755, 11.825], [3.293, 9.109, 10.992], [3.938, 2.5, 10.627], [4.654, 3.746, 11.37], [9.332, 0.635, 10.038], [7.493, 2.953, 5.876], [7.268, 1.63, 14.407], [6.249, 5.658, 11.142], [10.435, 9.069, 8.844], [9.648, 9.991, 16.436], [9.209, 6.753, 8.242], [0.376, 6.528, 6.424], [5.028, 0.92, 8.492], [7.782, 6.225, 13.166], [9.854, 1.72, 8.907], [5.696, 10.062, 7.992], [9.309, 6.097, 6.794], [1.32, 4.409, 7.405], [4.704, 5.609, 11.753], [7.67, 10.322, 22.09], [9.186, 6.134, 15.484], [2.416, 2.586, 23.855], [5.92, 3.958, 22.38], [8.425, 2.409, 16.806], [4.541, 5.252, 13.402], [4.172, 6.541, 23.483], [5.701, 9.465, 14.836], [2.42, 3.956, 22.382], [10.607, 1.473, 16.663], [9.419, 9.208, 22.382], [8.338, 7.803, 17.963], [5.922, 5.396, 23.906], [7.436, 0.314, 19.953], [0.914, 5.681, 19.92], [7.668, 7.796, 21.898], [0.672, 6.543, 23.483], [0.667, 7.795, 21.898], [9.419, 7.837, 23.856], [5.951, 9.316, 20.291], [2.404, 7.071, 17.222], [5.921, 0.146, 23.905], [0.642, 2.262, 19.868], [3.898, 2.262, 14.391], [1.588, 5.876, 15.592], [9.744, 3.941, 20.284], [2.417, 7.836, 23.858], [0.73, 5.71, 17.947], [2.419, 9.207, 22.384], [7.671, 6.543, 23.482], [4.164, 7.795, 21.899], [7.76, 10.362, 18.136], [0.67, 1.293, 23.48], [0.67, 10.32, 22.092], [9.794, 9.264, 18.344], [6.449, 2.122, 19.413], [3.797, 8.605, 17.999], [2.704, 6.604, 19.385], [0.666, 2.544, 21.896], [10.36, 2.985, 18.137], [1.088, 8.523, 17.97], [8.403, 3.15, 18.898], [7.858, 7.081, 19.751], [9.42, 0.146, 23.906], [4.163, 2.544, 21.896], [4.421, 2.247, 18.967], [0.671, 5.072, 22.093], [2.42, 0.145, 23.906], [1.97, 3.959, 20.244], [5.917, 2.588, 23.851], [2.7, 9.298, 20.261], [4.252, 7.889, 19.772], [2.422, 5.395, 23.907], [4.17, 1.294, 23.481], [9.417, 2.588, 23.852], [4.17, 5.071, 22.092], [5.917, 7.837, 23.854], [9.42, 3.958, 22.38], [6.662, 6.926, 15.555], [7.67, 1.294, 23.479], [4.169, 10.32, 22.092], [0.427, 0.484, 18.652], [4.282, 0.7, 17.84], [5.919, 9.208, 22.381], [2.462, 10.206, 18.471], [7.665, 2.547, 21.895], [5.831, 6.728, 19.232], [10.576, 4.916, 16.254], [9.421, 5.396, 23.906], [1.795, 0.428, 16.516], [7.671, 5.073, 22.09], [8.942, 9.198, 20.211], [4.481, 3.662, 17.681], [7.436, 3.698, 12.419], [1.526, 2.922, 13.557], [4.066, 6.158, 16.415], [5.677, 3.288, 13.464], [7.188, 10.091, 13.328], [5.993, 5.379, 17.234], [7.707, 4.985, 18.71], [3.941, 0.216, 15.62], [3.114, 4.093, 15.654], [5.787, 9.755, 11.84], [9.344, 3.503, 14.637], [1.066, 3.166, 16.037], [4.276, 7.448, 14.471], [9.067, 1.513, 19.988], [0.971, 9.443, 14.806], [2.551, 1.55, 19.484], [9.65, 6.541, 20.118], [7.337, 9.097, 16.416]]}, "run_times": ["melt and quench of 2 cells with the learned potential PET-MAD, 64 runs (163 atoms): 2,271 to 5,568 s each on 4 vCPUs (AMD EPYC, Intel Xeon).", "r²SCAN relaxation in VASP, 127 runs (163 atoms): 936 to 10,244 s each on 16 vCPUs (AMD EPYC, Intel Xeon).", "HSE06 single point in VASP, 4 runs (163 atoms): 1,462 to 2,427 s each on 16 vCPUs (AMD EPYC, Intel Xeon)."]}